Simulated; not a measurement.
{"formula": "Mn5Ge2", "space_group": "Ibam", "property": "vacancy", "of": {"defect": "Ge vacancy", "charge": 0}, "method": {"name": "r²SCAN supercell, relaxed in a fixed cell", "program": "dft", "known_error": "In 25 pure metals the vacancy's energy was 0.3 eV from the measured one on average and up to 1.1 eV off; no alloy or metallic compound was checked, and of magnetic compounds only two oxides, whose O vacancies were 0.3 and 0.9 eV too high."}, "notes": ["It is in a ferrimagnetic supercell of 70 atoms that repeats every 10.6 Å.", "In the compound the chemical potential of Ge is at most its element's, and wherever it is lower, the vacancy costs less by as much.", "The remaining notes are on the crystal's structure and ground state.", "r²SCAN can give a metal moments that are too large, or that the real one lacks, and can choose the wrong order.", "r²SCAN's large moments on Mn made several metals' volumes over 5% too large in our tests."], "caution": "Some of these results are doubtful; see the notes after them.", "structure": {"cell": {"a": 6.263, "b": 12.102, "c": 5.381}, "sites": [["Mn", "4a", 0, 0, 0.25], ["Mn", "8g", 0, 0.2314, 0.25], ["Mn", "8j", 0.1833, 0.4038, 0], ["Ge", "8j", 0.2244, 0.6185, 0]], "relaxed_in": "r²SCAN", "starting_structure": "a calculated one from the Materials Project"}, "values": {"formation_energy_with_its_atom_put_in_its_element_eV": 2.51, "the_same_with_no_atom_moved_eV": 2.62, "element_as": "Ge (space group Fd-3m)", "change_of_net_moment_muB": 1.0}, "ground_state": {"method": "r²SCAN", "program": "dft", "energy_above_hull_meV_per_atom": 0, "magnetic_order": "ferrimagnetic"}, "notes_on_the_results": {"notes": ["Relaxing moves the nearest atoms: 10 Mn by between 0.14 Å inwards and 0.09 Å outwards.", "A learned potential (PET-OMat) gave DFT its first guess. It finds the crystal itself ready to distort, which may be its own error, so it didn't look for other minima, and one may be lower.", "The remaining notes are on the crystal's structure and ground state.", "Learned potentials relaxed some other structures of this formula and put them higher, and DFT didn't calculate them, so one may still be lower."]}, "run_times": {"this_property": ["The learned potential PET-OMat, relaxations of a supercell with a vacancy (69 atoms, 1 defect position): 60 s on 16 vCPUs (AMD EPYC).", "r²SCAN relaxation in a fixed cell (69 atoms, 16 k-points, spin-polarised, 5 steps): 4.8 min on 16 vCPUs (AMD EPYC).", "r²SCAN single point, 2 runs (spin-polarised): 57 s (14 atoms, 750 k-points) and 2.8 min (69 atoms, 16 k-points) on 16 vCPUs (AMD EPYC).", "r²SCAN single point (14 atoms, 80 k-points, spin-polarised): 27 s on 4 vCPUs (AMD EPYC).", "r²SCAN single point (69 atoms, 150 k-points, spin-polarised): 17 min on 16 vCPUs (AMD EPYC).", "r²SCAN relaxation in a fixed cell (70 atoms, 16 k-points, spin-polarised, 4 steps): 3.8 min on 16 vCPUs (AMD EPYC).", "Together these used 8.0 vCPU-hours.", "Its runs, timed or not, include those on the perfect crystal, but not any shared ones behind its element's energy."]}}